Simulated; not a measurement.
{"step": "Al(CH3CH(CH2)CH3)Cl* → AlCl* + CH3CH(CH2)CH3*", "abbreviations": {"CH3CH(CH2)CH3": "isobutyl, C4H9"}, "face": "γ-TiAl(110)", "about": "Part of a network of reactions for the thermal atomic layer deposition of TiAl on itself. The slab was cut from the crystal at rev-vdW-DF2's lattice (a = 2.808, c = 4.064 Å), and is 8.4 Å thick, with its lowest 57% of atoms held and Al outermost. Its indices are those of the usual four-atom cell, whose a is √2 times that one. In rev-vdW-DF2 it had the lowest surface energy, by only 1 to 3%, of 8 endings of 5 low-index faces that aren't polar, each in its smallest cell, at chemical potentials midway between those of the film's equilibria with its two neighbouring solids. In rev-vdW-DF2's tests of this slab with Cl, CO and an adatom, a finer k-mesh than the energies' moved an energy of adsorption by up to 0.02 eV (1.3%), a wider cell (where the site was the same) by 0.02 eV (1.4%), and more held layers by 0.09 eV (6.0%), where the percentages are of those energies' mean size. The film is taken to be this form of the crystal, though it may grow in another, or be amorphous. The clean slab has no moment in rev-vdW-DF2, but r²SCAN+rVV10 has a magnetic state that is 5 meV an atom lower, which isn't used.", "method": "Plane-wave PAW DFT in our DFT code. rev-vdW-DF2 made the structures and vibrations, from starts that learned potentials proposed, and r²SCAN+rVV10, optB88-vdW and RPBE are single points on those structures. optB88-vdW is close kin to rev-vdW-DF2, so their agreement shows little, and RPBE has no dispersion, so it binds large fragments too weakly. A star marks what is adsorbed. Each fragment is alone in its cell on a clean face, where a film that grows is crowded and rough. Energies are electronic, with no zero-point energy unless they say so. The slab is Al48Ti36, with its lowest 48 atoms held, in a cell of 1.37 nm² by 27.5 Å, with a dipole correction. Its k-mesh is 2×2 shifted for structures and 3×3 for energies, which are extrapolated from a Gaussian smearing of 0.2 eV. Each energy had a search for lower electronic states. rev-vdW-DF2's also tested for a magnet, and the other methods have spin only where it found one. Wavenumbers are with the slab held still, so by the reduced mass the stretch of a bond to one of its atoms is too low, by up to about half where that atom is much the lighter. Reactants and products are each at their lowest found, and apart, from runs that aren't among those timed here. Atoms count as bonded within 1.22 times the sum of their covalent radii plus 0.1 Å, and hollows of different stacking aren't told apart.", "search": "The learned potential PET-MAD began 18 scans and 40 guesses with the bonds half made, and refined the lowest, which it also tried at 24 other places. Another learned potential climbed from 32 copies of the lowest tops. DFT tried 4 of the lowest paths, and a lower one may exist. Moves between sites and conformers are taken to be faster than the step. One calculator jumped between all these structures, which is the likely cause of any warning on its trajectory's energy.", "known_errors": ["Against 15 barriers of small molecules on Ru, Rh, Ir and NiAl, derived from measurements (three are those of functionals that match molecular beams, one of them RPBE), the mean absolute error was 0.41 eV (46% of the mean size) in rev-vdW-DF2, 0.50 (55%) in r²SCAN+rVV10, 0.35 (39%) in optB88-vdW and 0.16 (18%) in RPBE. On average rev-vdW-DF2 put the 7 from the gas 0.56 eV (77%) too low, the 5 splittings on the surface 0.29 eV (31%) too low and the 3 recombinations 0.28 eV (22%) too high. In rev-vdW-DF2, 29 differences between them of over 0.2 eV (0.87 on average) were 58% off, and 86% had the right sign. So rev-vdW-DF2 missed our pass mark (0.2 eV and 25%, with differences under 50% off and 85% right in sign). RPBE met it. Trends between faces are barely tested. No measured case had a halogen, a precursor or a large ligand, or was on Mo or a silicide.", "In all 26 whole reactions that were checked against tabulated enthalpies (of metal halides, carbonyls and RuO₄), all four methods put the way from the gaseous precursor to the film too far uphill, by a mean 1.6 to 1.9 eV a molecule (47% to 57% of the mean size). Their spread doesn't show this error, and how it's shared among the steps is unknown.", "A random 162 steps were searched again on PET-MAD alone, about three times as hard and from another seed. In rev-vdW-DF2 its top was over 0.1 eV lower (about 14% of a typical barrier) in 24, and that much higher in 11. Only 10 of the lower ones were converged saddles that lead to the products, and those were at most 0.5 eV lower.", "As a test of the program alone, VASP made r²SCAN+rVV10 single points on the same structures for 1099 steps of smaller fragments without spin. Its barriers differed from our DFT code's by a mean 0.004 eV (0.6% of their mean size), and by at most 0.03."], "outcome": "The top is a saddle that was converged on DFT's forces, with a negative curvature along its mode. DFT relaxations from its two sides gave the structures before and after it. Those could stop at 0.05 eV/Å, so either may be a shelf and no true minimum.", "top_above_the_reactants_eV": {"rev-vdW-DF2": 0.41, "r²SCAN+rVV10": 0.41, "optB88-vdW": 0.42, "RPBE": 0.43, "range": "0.02 eV, 5% of their mean size (0.01 eV without RPBE)"}, "reaction_energy_eV": {"rev-vdW-DF2": 0.39, "r²SCAN+rVV10": 0.43, "optB88-vdW": 0.38, "RPBE": 0.26, "range": "0.17 eV, 47% of their mean size (0.05 eV without RPBE)", "signs": "agree"}, "rates": {"about": "By transition-state theory, at kT/h over the highest in free energy of the top and the two sides, with no tunnelling, diffusion or count of equivalent paths. Where two fragments meet, a constant is per site, and is to be multiplied by both coverages. The adsorbate's atoms vibrate harmonically on a rigid slab, with imaginary modes and those under 50 cm⁻¹ raised to that, which understates the entropy of what is loosely bound.", "°C": [200, 300, 400], "forward": {"rev-vdW-DF2_zero_point_change_to_the_top_eV": -0.01, "rev-vdW-DF2_prefactor_over_the_top_at_300_°C_per_s": "1.8e+12", "log10_rate_constant_per_s": {"rev-vdW-DF2": [8.0, 8.8, 9.3], "r²SCAN+rVV10": [8.1, 8.8, 9.3], "optB88-vdW": [7.9, 8.7, 9.2], "RPBE": [7.8, 8.6, 9.1], "range": [0.3, 0.2, 0.2], "range_without_RPBE": [0.2, 0.1, 0.1]}}, "backward": {"rev-vdW-DF2_zero_point_change_to_the_top_eV": 0.01, "rev-vdW-DF2_prefactor_over_the_top_at_300_°C_per_s": "5.6e+11", "log10_rate_constant_per_s": {"rev-vdW-DF2": [11.4, 11.5, 11.5], "r²SCAN+rVV10": [11.9, 11.9, 11.9], "optB88-vdW": [11.2, 11.3, 11.4], "RPBE": [9.8, 10.1, 10.4], "range": [2.1, 1.8, 1.5], "range_without_RPBE": [0.7, 0.6, 0.5]}}}, "in_rev-vdW-DF2": {"apart": {"Al(CH3CH(CH2)CH3)Cl*": "Al to 4 Al and 1 Ti; Cl to 1 Al", "AlCl*": "Al to 4 Al and 1 Ti", "CH3CH(CH2)CH3*": "C to 1 Al"}, "along_the_path": {"before": {"eV_against_the_top_on_the_structures_mesh": -0.41, "parting_Al1–C2_Å": 2.0, "bonded": "Al to 4 Al and 1 Ti; Cl to 1 Al"}, "top": {"eV_against_the_top_on_the_structures_mesh": 0.0, "parting_Al1–C2_Å": 2.62, "bonded": "Al to 4 Al and 1 Ti; C to 1 Al"}, "after": {"eV_against_the_top_on_the_structures_mesh": -0.08, "parting_Al1–C2_Å": 3.48, "bonded": "Al to 4 Al and 1 Ti; C to 1 Al"}}, "at_the_top": {"bonds_to_the_slab_Å": {"Al1–Ti(s)": [2.56], "Al1–Al(s)": [2.63, 2.86, 2.86, 3.04], "C2–Al(s)": [2.1]}, "own_bonds_Å": {"C2–C5": 1.54, "C5–C7": 1.53, "C5–C11": 1.53, "Al1–Cl15": 2.15}, "bader_charge_e": -0.96, "bader_charges_e": {"Al1": 0.63, "C2": -0.75, "C5": 0.08, "C7": 0.01, "C11": 0.03, "Cl15": -0.82}, "work_function_eV": {"clean": 4.29, "with_it": 4.41}, "d_band_centre_of_the_bonded_atoms_when_clean_eV": 1.13, "largest_move_of_a_slab_atom_Å": 0.35, "wavenumbers_cm-1": "40i 34 45 64 86 96 137 144 175 192 241 250 301 370 389 489 505 567 797 894 928 939 980 1042 1145 1151 1182 1285 1292 1346 1363 1376 1430 1436 1446 1452 2763 2876 2906 2911 2928 2978 2993 2999 3002", "structure_Å": "Al1 0.00 0.00 1.25; C2 2.10 -1.11 2.35; H3 3.14 -0.73 2.37; H4 1.57 -0.38 2.99; C5 2.02 -2.48 3.05; H6 2.48 -3.24 2.37; C7 0.58 -2.91 3.32; H8 -0.02 -2.92 2.39; H9 0.09 -2.22 4.02; H10 0.54 -3.92 3.75; C11 2.85 -2.50 4.34; H12 2.83 -3.50 4.81; H13 2.45 -1.77 5.06; H14 3.90 -2.24 4.14; Cl15 -0.90 0.53 3.14; Ti(s) -0.13 0.23 -1.30; Al(s) 2.12 -1.21 0.26; Al(s) -2.28 -1.17 -0.01; Al(s) 1.95 1.65 -0.04; Al(s) -2.24 1.61 -0.02"}}, "run_times": ["a search for a fragment's poses with the learned potential PET-MAD (99 atoms): 1,748 s on 16 vCPUs (Intel Xeon).", "a search for a step's saddles with the learned potential PET-MAD (99 atoms): 1,086 s on 16 vCPUs (AMD EPYC).", "rev-vdW-DF2 search for a saddle and its ends in our DFT code, with the learned potential PET-MAD choosing the steps (99 atoms): 2,457 s on 16 vCPUs (Intel Xeon).", "rev-vdW-DF2 relaxation of a slab in our DFT code (84 atoms): 24 s on 16 vCPUs (AMD EPYC).", "rev-vdW-DF2 single point on a slab in our DFT code, with a search for lower electronic states, 3 runs (84 to 99 atoms): 22 to 349 s each on 16 vCPUs (AMD EPYC).", "r²SCAN+rVV10 single point on a slab in our DFT code, with a search for lower electronic states, 2 runs (84 to 99 atoms): 122 to 157 s each on 16 vCPUs (AMD EPYC).", "optB88-vdW single point on a slab in our DFT code, with a search for lower electronic states, 2 runs (84 to 99 atoms): 37 to 57 s each on 16 vCPUs (AMD EPYC).", "RPBE single point on a slab in our DFT code, with a search for lower electronic states, 2 runs (84 to 99 atoms): 27 to 49 s each on 16 vCPUs (AMD EPYC).", "searches for saddles and their ends with a learned potential, and not DFT (99 atoms): 27 s on one shared H100.", "rev-vdW-DF2 force constants of an adsorbate by finite differences in our DFT code, 3 runs (99 atoms): 436 to 1,143 s each on 16 vCPUs (AMD EPYC, Intel Xeon)."]}